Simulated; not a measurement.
{"film": "amorphous In–Ga–Zn oxide (In:Ga:Zn = 2:1:3)", "defect": "none", "method": "Plane-wave PAW DFT in VASP 6.6.1, with the potentials In_d, Ga_d_GW, Zn, O and H, at 450 eV, in a periodic amorphous cell of about 72 metal atoms, made self-consistent at the one k-point (¼, ¼, ¼). Each run begins with a rough one in PBEsol, which in a charged cell gives a BRMIX warning, as it starts from neutral atoms. Every run is a single point at a structure that r²SCAN relaxed in our DFT code, in a cell that a learned potential had quenched. r²SCAN and LAK are meta-GGAs, and HSE06 is a screened hybrid. A shift is a core electron's binding energy, as XPS sees it, less its element's mean in the perfect cell. An initial-state shift has no hole, and is that of the depth of r²SCAN's 1s level, for the metals too. A shift with the hole comes from the cost in total energy of taking an electron from one atom's O 1s, In 3d, Ga 2p or Zn 2p shell and out of the cell, while the valence electrons relax, without spin, and the atoms and the other core electrons are held. That cost less the 1s level's depth is set against its mean over eight O, or two atoms of that metal, drawn at random from the perfect cell, and the difference is added to the initial-state shift. So a cell's drawn atoms of one element have the same mean shift in every method, and the methods' agreement on the metals is partly by construction. The crystals were relaxed in r²SCAN in VASP, and then run likewise. In, Ga and Zn count as bonded to O within 2.65, 2.35 and 2.5 Å, and to H within 2.45, 2.2 and 2.25, and H to O within 1.3.", "film's_making": "The film is modelled by 7 cubic, periodic and stoichiometric cells of 162 atoms, with no surface and no hydrogen of their own. A learned potential cooled each from a melt, at 10 K/ps from 1,900 to 700 K, at no pressure. 3 more of this film's cells were dropped for beginning to crystallise. r²SCAN relaxed the cells to zero pressure, though a cube keeps a shear stress of about 1 GPa, and aged them: it put a vacancy (neutral, and +2) or a proton at each O, or a hydride beside each metal atom, relaxed, undid that and relaxed again, and kept any form that was over 0.04 eV lower with no O–O or metal–metal bond. A wider search can still find lower ones. A sputtered or ALD film isn't made so, and its structure may differ.", "known_errors": "An initial-state shift can have the wrong sign beside a defect: in our first 450 or so defects, r²SCAN's hole added 0.4 to 1.0 eV at a hydroxyl, and took 0.3 to 1.0 eV from a metal with trapped electrons, 0.2 ± 0.1 from a hydride's metal and 0.1 ± 0.2 from an O beside a vacancy. Beside a charged defect that was alone, with no free carriers, the shifts would be roughly 0.2 eV higher for each positive charge and lower for each negative one, which can be 100% of them, and that isn't added. The few drawn atoms leave the zero of the shifts with a hole unsure by about 0.04 eV, or 8% of a shift of 0.5 eV. In five defects' cells, a cutoff of 600 eV or four k-points moved r²SCAN's shifts by at most 0.01 eV, or 2% of their mean size. Between gases, such shifts were within about 5% of those of PySCF with all electrons, though each metal had only two or three gases. No larger cell was tried, and no second code has repeated a film.", "lab_check": "Against hydroxyls' measured O 1s shifts in eight crystalline hydroxides and oxyhydroxides, r²SCAN's were 14% (0.16 eV) off on average, mostly too small, which passes our bar of 25%. LAK's and HSE06's were 12% off. In amorphous InGaZnO₄, ZnGa₂O₄ and ZnAl₂O₄, seven separations of O 1s from a metal's line, less the same in that metal's own oxide, were 92% (0.23 eV) off in r²SCAN, which misses that bar, though the sources themselves scatter by 0.1 to 0.3 eV. The shifts of metal–metal bonds in GaSe and InSe had the right sign and were 33% too small, but are too few for a test. No shift at a vacancy or a hydride was checked.", "series": "XPS shifts: perfect cells of amorphous In–Ga–Zn oxide (In:Ga:Zn = 2:1:3)", "cell": {"name": "cell 2", "atoms": "In24 Ga12 Zn36 O90", "side_Å": 12.63, "film's_density_g/cm³": 6.06}, "atoms": [{"line": "In 3d of atom 2", "neighbours": "O at 2.10, 2.12, 2.14, 2.15 and 2.20 Å; nearest metal Zn at 3.04 Å", "initial-state_shift_in_r²SCAN_eV": 0.32, "shift_with_the_hole_eV": {"r²SCAN": 0.31, "LAK": 0.31, "HSE06": 0.3}}, {"line": "In 3d of atom 14", "neighbours": "O at 2.03, 2.17, 2.17, 2.22, 2.24 and 2.39 Å; nearest metal Zn at 2.89 Å", "initial-state_shift_in_r²SCAN_eV": 0.27, "shift_with_the_hole_eV": {"r²SCAN": 0.28, "LAK": 0.27, "HSE06": 0.28}}, {"line": "Ga 2p of atom 25", "neighbours": "O at 1.82, 1.86, 1.91, 2.06 and 2.15 Å; nearest metal Zn at 2.66 Å", "initial-state_shift_in_r²SCAN_eV": -0.09, "shift_with_the_hole_eV": {"r²SCAN": -0.11, "LAK": -0.11, "HSE06": -0.11}}, {"line": "Ga 2p of atom 34", "neighbours": "O at 1.83, 1.84, 1.86 and 1.87 Å; nearest metal Zn at 2.84 Å", "initial-state_shift_in_r²SCAN_eV": 0.15, "shift_with_the_hole_eV": {"r²SCAN": 0.18, "LAK": 0.17, "HSE06": 0.18}}, {"line": "Zn 2p of atom 62", "neighbours": "O at 1.91, 1.95, 2.05 and 2.22 Å; nearest metal Ga at 2.90 Å", "initial-state_shift_in_r²SCAN_eV": 0.8, "shift_with_the_hole_eV": {"r²SCAN": 0.87, "LAK": 0.9, "HSE06": 0.9}}, {"line": "Zn 2p of atom 65", "neighbours": "O at 1.90, 1.96, 1.99 and 2.02 Å; nearest metal Zn at 2.83 Å", "initial-state_shift_in_r²SCAN_eV": 0.12, "shift_with_the_hole_eV": {"r²SCAN": 0.06, "LAK": 0.03, "HSE06": 0.03}}, {"line": "O 1s of atom 73", "neighbours_(and_how_many_O_each_metal_has)": "Zn at 1.95 Å (4 O), Zn at 2.02 Å (4 O), In at 2.14 Å (5 O), In at 2.35 Å (5 O)", "initial-state_shift_in_r²SCAN_eV": 0.45, "shift_with_the_hole_eV": {"r²SCAN": 0.34, "LAK": 0.36, "HSE06": 0.36}}, {"line": "O 1s of atom 87", "neighbours_(and_how_many_O_each_metal_has)": "Ga at 1.93 Å (4 O), Zn at 1.97 Å (4 O), Ga at 2.01 Å (5 O), Zn at 2.19 Å (5 O)", "initial-state_shift_in_r²SCAN_eV": 0.44, "shift_with_the_hole_eV": {"r²SCAN": 0.47, "LAK": 0.47, "HSE06": 0.49}}, {"line": "O 1s of atom 93", "neighbours_(and_how_many_O_each_metal_has)": "Zn at 2.01 Å (4 O), In at 2.14 Å (5 O), In at 2.14 Å (5 O), In at 2.37 Å (5 O)", "initial-state_shift_in_r²SCAN_eV": 0.16, "shift_with_the_hole_eV": {"r²SCAN": -0.01, "LAK": 0.0, "HSE06": 0.01}}, {"line": "O 1s of atom 94", "neighbours_(and_how_many_O_each_metal_has)": "Zn at 1.94 Å (4 O), Zn at 2.03 Å (4 O), In at 2.10 Å (6 O), Zn at 2.13 Å (4 O)", "initial-state_shift_in_r²SCAN_eV": 0.08, "shift_with_the_hole_eV": {"r²SCAN": 0.03, "LAK": 0.02, "HSE06": 0.03}}, {"line": "O 1s of atom 100", "neighbours_(and_how_many_O_each_metal_has)": "Zn at 1.90 Å (4 O), Zn at 1.99 Å (5 O), In at 2.18 Å (5 O), Ga at 2.19 Å (5 O)", "initial-state_shift_in_r²SCAN_eV": -0.53, "shift_with_the_hole_eV": {"r²SCAN": -0.55, "LAK": -0.59, "HSE06": -0.58}}, {"line": "O 1s of atom 110", "neighbours_(and_how_many_O_each_metal_has)": "Ga at 1.77 Å (4 O), Zn at 1.88 Å (4 O), Zn at 1.97 Å (4 O)", "initial-state_shift_in_r²SCAN_eV": -0.43, "shift_with_the_hole_eV": {"r²SCAN": -0.11, "LAK": -0.1, "HSE06": -0.15}}, {"line": "O 1s of atom 144", "neighbours_(and_how_many_O_each_metal_has)": "Zn at 1.96 Å (4 O), Zn at 1.98 Å (4 O), In at 2.08 Å (5 O), In at 2.51 Å (6 O)", "initial-state_shift_in_r²SCAN_eV": -0.06, "shift_with_the_hole_eV": {"r²SCAN": -0.18, "LAK": -0.19, "HSE06": -0.19}}, {"line": "O 1s of atom 147", "neighbours_(and_how_many_O_each_metal_has)": "Ga at 1.86 Å (4 O), Zn at 2.02 Å (4 O), Zn at 2.04 Å (4 O), In at 2.20 Å (5 O)", "initial-state_shift_in_r²SCAN_eV": 0.63, "shift_with_the_hole_eV": {"r²SCAN": 0.74, "LAK": 0.76, "HSE06": 0.77}}], "initial-state_shifts_of_all_its_atoms_in_r²SCAN_eV": {"In": {"atoms": 24, "standard_deviation": 0.29, "least": -0.69, "most": 0.43, "mean_by_neighbours,_where_three_or_more_have_them": {"the 15 with 5 O": -0.06, "the 8 with 6 O": 0.06}}, "Ga": {"atoms": 12, "standard_deviation": 0.18, "least": -0.29, "most": 0.34, "mean_by_neighbours,_where_three_or_more_have_them": {"the 9 with 4 O": 0.03, "the 3 with 5 O": -0.09}}, "Zn": {"atoms": 36, "standard_deviation": 0.26, "least": -0.48, "most": 0.8, "mean_by_neighbours,_where_three_or_more_have_them": {"the 26 with 4 O": 0.02, "the 9 with 5 O": 0.01}}, "O": {"atoms": 90, "standard_deviation": 0.35, "least": -0.84, "most": 0.79, "mean_by_neighbours,_where_three_or_more_have_them": {"the 3 with GaZn2": -0.21, "the 3 with GaZn3": 0.18, "the 10 with In2Ga": -0.07, "the 6 with In2GaZn": 0.21, "the 3 with In2Zn": -0.4, "the 14 with In2Zn2": -0.08, "the 6 with In3Zn": -0.02, "the 5 with InGaZn": -0.15, "the 16 with InGaZn2": 0.31, "the 3 with InZn2": -0.39, "the 14 with InZn3": -0.12}}}, "mean_binding_energy_of_O_1s_less_a_metal_line's,_less_the_same_in_its_crystalline_oxide_eV": {"In 3d, against In₂O₃": {"r²SCAN": 0.03, "LAK": -0.01, "HSE06": -0.03}, "Ga 2p, against β-Ga₂O₃": {"r²SCAN": -0.34, "LAK": -0.36, "HSE06": -0.36}, "Zn 2p, against ZnO": {"r²SCAN": -0.31, "LAK": -0.32, "HSE06": -0.3}}, "mean_seconds_for_one_hole_on_16_vCPUs,_with_the_last_two_starting_from_r²SCAN's_orbitals": {"the start in PBEsol": 229, "r²SCAN": 403, "LAK": 483, "HSE06": 2512}, "run_times": ["r²SCAN ground state, with core levels and field gradients, in VASP (162 atoms): 1,687 s on 16 vCPUs (Intel Xeon).", "single points with a core hole in r²SCAN, then LAK, then HSE06, in VASP, 14 runs (162 atoms): 2,591 to 4,599 s each on 16 vCPUs (AMD EPYC, Intel Xeon).", "LAK ground state, with core levels and field gradients, in VASP (162 atoms): 448 s on 16 vCPUs (AMD EPYC).", "HSE06 ground state, with core levels and field gradients, in VASP (162 atoms): 2,672 s on 16 vCPUs (AMD EPYC)."]}